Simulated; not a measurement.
{"formula": "MgAu", "space_group": "Pm-3m", "property": "Bader charges", "method": {"name": "r²SCAN, with Bader's analysis of the density", "program": "our DFT code", "known_error": "In our tests on over 100 crystals, our DFT code's and VASP's mean charges of an element differed by 0.01 e in the median, and by about 0.3 e at most, in perchlorates, where our DFT code's match a calculation with all the electrons."}, "notes": ["A Bader charge is not an oxidation state: in a salt it's usually smaller, and in an alloy it also counts how the atoms share the space.", "Our own script averages the atoms' charges, and gives any maximum of the density on a bond between two like atoms of a non-metal or metalloid to those atoms.", "Electrons between the atoms, as in an electride, count as an atom's unless the density has a maximum there.", "The values leave out spin–orbit coupling."], "caution": "The crystal's structure or ground state is in some doubt; see the notes after the results.", "values": {"mean_charges_e": {"Mg": 1.62, "Au": -1.62}, "mean_basin_volumes_Å3": {"Mg": 5.7, "Au": 29.3}}, "structure": {"cell": {"a": 3.271}, "sites": [["Mg", "1a", 0, 0, 0], ["Au", "1b", 0.5, 0.5, 0.5]], "relaxed_in": "r²SCAN", "starting_structure": "a measured one from the Crystallography Open Database"}, "ground_state": {"method": "r²SCAN", "program": "our DFT code", "energy_above_hull_meV_per_atom": 0, "magnetic_order": "none"}, "notes_on_the_results": {"notes": ["The remaining notes are on the crystal's structure and ground state.", "Learned potentials relaxed some other structures of this formula and put them higher, and DFT didn't calculate them, so one may still be lower."]}, "run_times": {"this_property": ["Our DFT code, r²SCAN single point with Bader charges (2 atoms, 6,912 k-points): 4 s on 4 vCPUs (Intel Xeon)."]}}